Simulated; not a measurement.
{"formula": "Mg2TeS", "space_group": "P3m1", "property": "Raman spectrum", "method": {"name": "harmonic modes at Γ, from force constants by displacements in r²SCAN+rVV10, and Born charges and Raman tensors by perturbation theory in r²SCAN, with Placzek's formula for a powder's areas at 532 nm and 300 K, off resonance", "program": "The DFT code, with our own scripts for the modes, their symmetries and their areas", "known_error": "In our tests on 40 insulators, half of 110 measured Raman lines were met within 1.4%, and nine in ten within 7%; the line of largest area was the one that is measured strongest in 8 of 10 crystals (whose spectra we took from memory), and no efficiency was set against a measured one."}, "notes": ["Strongest means of largest area. Widths aren't calculated, and a narrow line may stand taller.", "Only a few kinds of bond are examined in naming a mode's motion, so it may also stretch others.", "Stability away from Γ wasn't calculated.", "The values leave out spin–orbit coupling.", "The remaining notes are on the crystal's structure and ground state.", "The gap in r²SCAN+rVV10 is typically 20 to 30% too narrow, by our tests.", "With spin–orbit coupling a gap in r²SCAN+rVV10 is usually too narrow, so it needn't be nearer the real one than the gap without."], "caution": "Some of these results are doubtful; see the notes after them.", "structure": {"cell": {"a": 4.275, "c": 6.96}, "sites": [["Mg", "1a", 0, 0, 0], ["Mg", "1b", "1/3", "2/3", 0.4371], ["Te", "1a", 0, 0, 0.5984], ["S", "1b", "1/3", "2/3", 0.0867]], "relaxed_in": "r²SCAN+rVV10", "starting_structure": "a calculated one from the Open Quantum Materials Database"}, "values": {"lines_allowed_by_symmetry": 6, "strongest_line_cm-1": 244, "strongest_line_percent_of_area": 64, "strongest_line_efficiency_1e-9_per_cm_per_sr": 200, "total_efficiency_1e-9_per_cm_per_sr": 310, "lines": [{"frequency_cm-1": 65, "symmetry": "E", "area_percent_of_strongest": 5, "kinetic_energy_and_motion": "S 39%, Mg 37%, Te 24%"}, {"frequency_cm-1": 192, "symmetry": "A1", "area_percent_of_strongest": 40, "kinetic_energy_and_motion": "Te 37%, S 37%, Mg 25%"}, {"frequency_cm-1": 244, "symmetry": "A1", "area_percent_of_strongest": 100, "kinetic_energy_and_motion": "Mg 82%, S 17%"}, {"frequency_cm-1": 267, "symmetry": "E", "area_percent_of_strongest": 6, "kinetic_energy_and_motion": "Mg 83%"}, {"frequency_cm-1": 280, "symmetry": "E", "area_percent_of_strongest": 4, "kinetic_energy_and_motion": "Mg 57%, S 42%; stretches Mg–S"}, {"frequency_cm-1": 351, "symmetry": "A1", "area_percent_of_strongest": 2, "kinetic_energy_and_motion": "Mg 69%, S 30%; stretches Mg–S"}], "optical_modes_by_where_symmetry_allows_them": {"Raman and infrared": "3A1 + 3E"}, "mean_electronic_permittivity": 4.5}, "ground_state": {"method": "r²SCAN+rVV10", "program": "dft", "energy_above_hull_meV_per_atom": 91, "magnetic_order": "none"}, "notes_on_the_results": {"notes": ["In the vibration at 244 cm⁻¹, with the largest move of an atom taken as 0.1 Å, the first-order changes of length include −0.02 to +0.03 Å for Mg–S (2.44 to 2.54 Å long, and changing most at 2.54) and −0.11 to −0.01 Å for Mg–Te (2.71 to 2.80 Å long, and changing most at 2.80).", "For the three strongest lines, the sites with at least 15% of the kinetic energy are: Mg1 (79%) and S (17%) in the A1 line at 244 cm⁻¹; Te (37%), S (37%) and Mg2 (17%) in the A1 line at 192 cm⁻¹; Mg2 (76%) in the E line at 267 cm⁻¹. An element's sites are numbered in the structure's order.", "With a least direct gap of only 2.10 eV in r²SCAN+rVV10, the Raman strengths are rough, and in our test a gap of 1.2 eV gave ZnO the wrong strongest line. They grow fast as a gap narrows, so any error in the gap shows in them, and a laser of 2.33 eV that is near the real gap, or above it, gives other strengths, by resonance.", "Polar modes are given at their transverse frequencies, with only the Raman area that is scattered within about 15 cm⁻¹ of those. Their longitudinal and oblique waves scatter at other frequencies, up to 393 cm⁻¹, and are left out of the lines, the total and the shares.", "The remaining notes are on the crystal's structure and ground state.", "Another structure of this formula, one from Alexandria in space group I-42d, lies 35 meV per atom below the crystal."]}, "run_times": {"this_property": ["r²SCAN+rVV10 finite-difference Γ-point phonons with their ground state (4 atoms, 196 k-points): 12 s on 16 vCPUs (AMD EPYC).", "r²SCAN DFPT permittivity and Born charges with their ground state (4 atoms, 196 k-points, further k-points of its own for the field's response): 29 s on 4 vCPUs (Intel Xeon).", "r²SCAN DFPT Raman tensors and χ⁽²⁾ with their ground state (4 atoms, 144 k-points, 486-point k-mesh for the density and further k-points of its own for the field's response): 30 s on 16 vCPUs (AMD EPYC).", "Together these used 13 vCPU-minutes."]}}